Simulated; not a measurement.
{"formula": "C11H9AgCl4N2O2", "space_group": "P2_1", "property": "spin–orbit splittings at the band edges", "method": {"name": "r²SCAN with spin–orbit coupling", "program": "dft", "known_error": "In our tests on 11 semiconductors with no atom heavier than tellurium, r²SCAN's split-off energies were typically 5% under the measured ones (in Carrier and Wei, arXiv:cond-mat/0403409), while its gaps are usually too narrow, and its spin splittings have had only one test against measurement (Sakano et al., arXiv:1205.3005)."}, "notes": ["The bands, and so the gap, were made self-consistent with spin–orbit coupling, with no atom moved.", "Coordinates of k are in the reciprocal axes of the conventional cell.", "The remaining notes are on the crystal's structure and ground state.", "r²SCAN+rVV10 puts Cu's and Ag's filled d levels too high, so such a compound's gap is typically 0.6 to 1.1 eV too narrow, and can close."], "structure": {"cell": {"a": 8.328, "b": 5.549, "c": 14.834, "beta": 102}, "sites": [["Ag", "2a", 0.0819, -0.0022, 0.1148], ["C", "2a", 0.0363, 0.1083, 0.7386], ["C", "2a", 0.0615, 0.4513, 0.6457], ["C", "2a", 0.066, 0.2885, 0.1991], ["C", "2a", 0.1075, 0.9392, 0.393], ["C", "2a", 0.1352, 0.2861, 0.7122], ["C", "2a", 0.1323, 0.5941, 0.3001], ["C", "2a", 0.2061, 0.7593, 0.367], ["C", "2a", 0.2308, 0.8506, 0.8545], ["C", "2a", 0.259, 0.6112, 0.0656], ["C", "2a", 0.313, 0.3829, 0.0244], ["C", "2a", 0.3582, 0.3063, 0.276], ["O", "2a", 0.1054, 0.6627, 0.0449], ["O", "2a", 0.3629, 0.7392, 0.1165], ["N", "2a", 0.0713, 0.9177, 0.7995], ["N", "2a", 0.1899, 0.3955, 0.2599], ["H", "2a", 0.2125, 0.6816, 0.8878], ["H", "2a", 0.2093, 0.2937, 0.9798], ["H", "2a", 0.2761, -0.0133, 0.9064], ["H", "2a", 0.3188, 0.8251, 0.8105], ["H", "2a", 0.3558, 0.1408, 0.2361], ["H", "2a", 0.3674, 0.2581, 0.0794], ["H", "2a", 0.4081, 0.4231, 0.9856], ["H", "2a", 0.4031, 0.2671, 0.3487], ["H", "2a", 0.4366, 0.4396, 0.2527], ["Cl", "2a", 0.18, 0.6704, 0.6101], ["Cl", "2a", 0.1927, 0.1506, 0.4736], ["Cl", "2a", 0.3394, 0.3022, 0.7619], ["Cl", "2a", 0.41, 0.7404, 0.4187]], "relaxed_in": "r²SCAN+rVV10", "starting_structure": "a measured one from the Crystallography Open Database"}, "values": {"r²SCAN_gap_without_the_coupling_eV": 2.52, "r²SCAN_gap_with_the_coupling_eV": 2.51, "valence_top_at": "zone-boundary point k = (0, 0, 0.5)", "conduction_bottom_at": "zone-boundary point k = (0, 0, 0.5)", "valence_spin_splitting_meV": 0, "valence_spin_splitting_coefficient_α_eV_Å": "under 0.05", "conduction_spin_splitting_meV": 0, "conduction_spin_splitting_coefficient_α_eV_Å": "under 0.05"}, "ground_state": {"method": "r²SCAN+rVV10", "program": "dft", "energy_above_hull_meV_per_atom": 335, "magnetic_order": "none"}, "notes_on_the_results": {"notes": ["Without the coupling, neither edge is a threefold level that lies clear of the other bands, so no split-off energy is given.", "Spins at the valence edge: the band's two branches lie within 1 meV of each other. Near the zone-boundary point k = (0, 0, 0.5) they have no splitting that is linear in k, or one with a coefficient under 0.05 eV Å. The fit gives about 0.006, which is too small to be resolved here.", "Spins at the conduction edge: the band's two branches lie within 1 meV of each other. Near the zone-boundary point k = (0, 0, 0.5) they have no splitting that is linear in k, or one with a coefficient under 0.05 eV Å. The fit gives about 0.005, which is too small to be resolved here."]}, "run_times": {"this_property": ["r²SCAN single point, 2 runs (58 atoms): 17 s (18 k-points) and 29 s (60 k-points) on 16 vCPUs (Intel Xeon).", "r²SCAN single point with band energies, 2 runs (58 atoms, 18 k-points): 22 s (bands at 18 k-points) and 78 s (bands at 43 k-points) on 16 vCPUs (Intel Xeon).", "r²SCAN+SOC single point with band energies (58 atoms, 18 k-points, with a search for the band edges over many further k-points): 3.5 min on 16 vCPUs (AMD EPYC).", "Together these used 95 vCPU-minutes."]}}